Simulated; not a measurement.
{"formula": "BaSrYNbO6", "space_group": "P222", "property": "electric field gradients and quadrupole couplings", "method": {"name": "r²SCAN", "program": "dft", "known_error": "In our tests on 74 crystals, 83 quadrupole couplings of various elements lay typically 10% from the measured ones, and within 25% four times in five, though small ones can be far off."}, "notes": ["The gradients are for atoms at rest. Vzz is the tensor's principal value of largest size. A coupling is the size of eQVzz/h, for the isotope's tabulated quadrupole moment Q (Stone, IAEA, INDC(NDS)-0833, 2021). A site's number counts its element's sites in the structure's order.", "The remaining notes are on the crystal's structure and ground state.", "In a wide-gap oxide of Ti, V, Nb, Ta, Mo or W, the gap in r²SCAN is typically 0 to 15% below the measured edge of absorption, by our tests."], "caution": "Some of these results are doubtful; see the notes after them.", "values": {"sites": {"Ba1": {"Vzz_1e21_V_per_m2": -4.57, "asymmetry": 0.36, "isotope": "137Ba", "quadrupole_coupling_size_MHz": 26.1, "highest_NQR_line_MHz": 13.3}, "Ba2": {"Vzz_1e21_V_per_m2": 8.1, "asymmetry": 0.51, "isotope": "137Ba", "quadrupole_coupling_size_MHz": 46.2, "highest_NQR_line_MHz": 24.1}, "Ba3": {"Vzz_1e21_V_per_m2": 10.8, "asymmetry": 0.76, "isotope": "137Ba", "quadrupole_coupling_size_MHz": 61.5, "highest_NQR_line_MHz": 33.6}, "Ba4": {"Vzz_1e21_V_per_m2": -4.95, "asymmetry": 0.02, "isotope": "137Ba", "quadrupole_coupling_size_MHz": 28.2, "highest_NQR_line_MHz": 14.1}, "Sr1": {"Vzz_1e21_V_per_m2": 10.7, "asymmetry": 0.08, "isotope": "87Sr", "quadrupole_coupling_size_MHz": 79.1, "highest_NQR_line_MHz": 13.2}, "Sr2": {"Vzz_1e21_V_per_m2": 8.94, "asymmetry": 0.52, "isotope": "87Sr", "quadrupole_coupling_size_MHz": 65.9, "highest_NQR_line_MHz": 10.7}, "Sr3": {"Vzz_1e21_V_per_m2": 12.6, "asymmetry": 0.06, "isotope": "87Sr", "quadrupole_coupling_size_MHz": 93.1, "highest_NQR_line_MHz": 15.5}, "Sr4": {"Vzz_1e21_V_per_m2": 7.1, "asymmetry": 0.33, "isotope": "87Sr", "quadrupole_coupling_size_MHz": 52.3, "highest_NQR_line_MHz": 8.64}, "Y": {"Vzz_1e21_V_per_m2": -0.52, "asymmetry": 0.93}, "Nb": {"Vzz_1e21_V_per_m2": 0.65, "asymmetry": 0.94, "Vzz_axis": "at 66° to its shortest bond (to O)", "isotope": "93Nb", "quadrupole_coupling_size_MHz": 4.99, "highest_NQR_line_MHz": 0.77}, "O1": {"Vzz_1e21_V_per_m2": 1.14, "asymmetry": 0.57, "isotope": "17O", "quadrupole_coupling_size_MHz": 0.706, "highest_NQR_line_MHz": 0.201}, "O2": {"Vzz_1e21_V_per_m2": -0.9, "asymmetry": 0.99, "isotope": "17O", "quadrupole_coupling_size_MHz": 0.556, "highest_NQR_line_MHz": 0.147}, "O3": {"Vzz_1e21_V_per_m2": 1.13, "asymmetry": 0.8, "isotope": "17O", "quadrupole_coupling_size_MHz": 0.698, "highest_NQR_line_MHz": 0.191}, "O4": {"Vzz_1e21_V_per_m2": 1.0, "asymmetry": 0.72, "isotope": "17O", "quadrupole_coupling_size_MHz": 0.62, "highest_NQR_line_MHz": 0.172}, "O5": {"Vzz_1e21_V_per_m2": 0.96, "asymmetry": 0.61, "isotope": "17O", "quadrupole_coupling_size_MHz": 0.595, "highest_NQR_line_MHz": 0.168}, "O6": {"Vzz_1e21_V_per_m2": 1.04, "asymmetry": 0.66, "isotope": "17O", "quadrupole_coupling_size_MHz": 0.643, "highest_NQR_line_MHz": 0.18}}}, "structure": {"cell": {"a": 8.38, "b": 8.38, "c": 8.344}, "sites": [["Ba", "1a", 0, 0, 0], ["Ba", "1b", 0.5, 0, 0], ["Ba", "1d", 0, 0, 0.5], ["Ba", "1h", 0.5, 0.5, 0.5], ["Sr", "1c", 0, 0.5, 0], ["Sr", "1e", 0.5, 0.5, 0], ["Sr", "1f", 0.5, 0, 0.5], ["Sr", "1g", 0, 0.5, 0.5], ["Y", "4u", 0.2507, 0.2516, 0.2505], ["Nb", "4u", 0.2497, 0.254, 0.7486], ["O", "4u", 0.0141, 0.2406, 0.7199], ["O", "4u", 0.2309, 0.4868, 0.7115], ["O", "4u", 0.2188, 0.2834, 0.9853], ["O", "4u", 0.2608, 0.0158, 0.7763], ["O", "4u", 0.2878, 0.2194, 0.515], ["O", "4u", 0.485, 0.2758, 0.7845]], "relaxed_in": "r²SCAN", "starting_structure": "a calculated one from the Materials Project"}, "ground_state": {"method": "r²SCAN", "program": "dft", "energy_above_hull_meV_per_atom": 14, "magnetic_order": "none"}, "notes_on_the_results": {"notes": ["By Löwdin's projections, Nb's d orbitals hold 3.04 electrons, and dxy + dx²−y² − (dxz + dyz)/2 − dz² is 0.00, with z along the axis of Vzz. These counts move charge from anions to cations, so they compare only between sites with like neighbours, and to about 0.03 electron. A positive imbalance makes Vzz more positive, but uneven p orbitals, which aren't counted, often outweigh it.", "Where the asymmetry is near 1, Vzz's sign and axis say little."]}, "run_times": {"this_property": ["r²SCAN single point with electric field gradients (40 atoms, 96 k-points): 33 s on 16 vCPUs (AMD EPYC).", "r²SCAN single point (40 atoms, 96 k-points): 50 s on 16 vCPUs (AMD EPYC).", "Together these used 22 vCPU-minutes."]}}